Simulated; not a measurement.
{"title": "Diffusion of Ca through AuAl₂, by Al vacancies", "series": ["Ca in intermetallic compounds, on a host atom's site", "Guests in AuAl₂, on the Al site"], "method": "Plane-wave PAW DFT in our DFT code, in a neutral periodic cell of the ideal crystal, of fixed size, at 0 K, with no zero-point energy or spin–orbit coupling. The learned potential PET-MAD-S 1.6 proposed starting structures, and gives none of the values. r²SCAN relaxed them with quicker settings: a 2×2×2 k-mesh, a smearing of 0.2 eV, coarser grids, larger cores for a host's late metals, and plane waves that fade out around 390 eV. r²SCAN's energies are single points at those structures, on a 6×6×6 mesh (interpolated from a coarser one) with that cutoff at 450 eV and a search for lower electronic and magnetic states, and are extrapolated from a smearing of 0.1 eV to none. PBEsol, RPBE and optB86b-vdW gave single points on the coarse mesh, with spin only where r²SCAN has moments and with those structures stretched to each one's own lattice, and take r²SCAN's correction for the mesh.", "search": "The potential found 7 forms and tried 26 paths between them. r²SCAN then made 9 relaxations, screened the saddles that could matter by single points, and made 4 climbing-image elastic bands, from bent starts. No saddle's vibrations were calculated. The search allows one vacancy, within 5.5 Å of the guest, and at most one host atom on a wrong site, so it leaves out clusters of vacancies. This is diffusion through the perfect lattice, while in a real film grain boundaries are often much faster.", "definitions": "The migration barrier is the highest saddle of the lowest path found on which the guest can travel without end, over the defect's lowest form. The pair has to travel as a whole, so the vacancy must also get round the guest, or leave it and come back. A binding energy is positive where the two attract. The activation energies are the highest saddle over the lone guest on its site, with and without the cost of making the vacancy, and hold at low temperature while few guests are paired. But where a vacancy costs less than the binding energy, most guests on these sites are paired in equilibrium, so the one with equilibrium vacancies counts from the pair, and equals the migration barrier. Clusters aren't allowed for. A guest that prefers another sort of site has to pay that difference too. A removed host atom goes to a reservoir at either of two limits. Each is where the host meets that pure element (face-centred cubic Au; face-centred cubic Al) or, if that comes first, where the other element's vacancies cost nothing. Each method has its own limits, which are named as in r²SCAN. These are outer bounds, which ignore antisites, the host's other compounds and any that the guest would form. A relaxation volume is by how much the defect would swell a free crystal, and directions are on the conventional cell's three axes.", "known_errors": "Against measurements, the main method's activation energies with equilibrium vacancies, taken at a pure element's chemical potential or midway between the two and not at these records' narrower limits, were 51% off on average (2.25 eV, and at worst 101% too high, for Mo in MoSi₂) for 10 cases in TiC, ZrC, NbC, NiAl, MoSi₂, TiSi₂, CoSi₂ and TiN, and 9 were too high. That misses our mark for the values. The other functionals erred alike. The cell's size and the search's limits explain a part. The rest, which wasn't tested, is probably that real samples are off stoichiometry, and diffuse by clusters of defects or along boundaries. So diffusion in a real film may be many decades faster. The barrier wasn't checked apart from the other terms. In tests, a final mesh 1.6 times as dense moved 9 barriers by 0.01 eV on average (0.4% of their size, and 0.03 eV at most), and 21 vacancies' formation energies by 0.03 eV on average (1.4% of their size, and 0.13 eV at most). Cells of twice the size moved 14 barriers by 0.09 eV on average (3.0% of their size, and 0.39 eV at most), and 12 vacancies' formation energies by 0.07 eV on average (2.3% of their size, and 0.29 eV at most). VASP in our DFT code's place moved 7 barriers by 0.01 eV on average (0.3% of their size, and 0.02 eV at most), and 4 vacancies' formation energies by 0.01 eV on average (0.3% of their size, and 0.02 eV at most). The search can miss a lower path or form. Of 53 routes that a test searched again, twice as hard and with other potentials, 4 ended with a saddle or a resting form over 0.1 eV lower, and 2 with one that much higher, by up to 23% of the barrier. Binding energies are less sure in proportion. The denser mesh moved 7 of them by 0.03 eV on average (9% of their size, and 0.06 eV at most), and the larger cells moved 10 by 0.04 eV (10%, and 0.14 eV at most).", "doubts": ["Some of these results are doubtful; see the notes after them."], "host": {"name": "AuAl₂", "structure": "fluorite", "space_group": "Fm-3m (225)", "r²SCAN lattice constants, Å": [6.012, 6.012, 6.012], "r²SCAN bulk modulus, GPa": 118, "supercell": "96 sites, at least 12.02 Å from their images", "formation energy, eV per atom": {"r²SCAN": -0.48, "PBEsol": -0.45, "RPBE": -0.42, "optB86b-vdW": -0.44}, "r²SCAN mean Bader charges, e": {"Au": -3.81, "Al": 1.9}, "r²SCAN chemical potentials, in eV from the pure elements'": {"Au-rich": {"Au": 0.0, "Al": -0.73}, "Al-rich": {"Au": -1.45, "Al": 0.0}}}, "values": {"migration barrier, eV": {"r²SCAN": 1.23, "PBEsol": 1.2, "RPBE": 1.12, "optB86b-vdW": 1.14}, "vacancy's formation energy, eV": {"against pure Al": {"r²SCAN": 1.9, "PBEsol": 1.92, "RPBE": 1.49, "optB86b-vdW": 1.74}, "Au-rich": {"r²SCAN": 1.18, "PBEsol": 1.24, "RPBE": 0.86, "optB86b-vdW": 1.08}, "Al-rich": {"r²SCAN": 1.9, "PBEsol": 1.92, "RPBE": 1.49, "optB86b-vdW": 1.74}}, "activation energy with equilibrium vacancies, eV": {"Au-rich": {"r²SCAN": 1.66, "PBEsol": 1.7, "RPBE": 1.29, "optB86b-vdW": 1.53}, "Al-rich": {"r²SCAN": 2.38, "PBEsol": 2.38, "RPBE": 1.92, "optB86b-vdW": 2.19}}, "binding energy of the lowest pair, eV": {"r²SCAN": 0.75, "PBEsol": 0.73, "RPBE": 0.69, "optB86b-vdW": 0.69}, "activation energy at a fixed concentration of vacancies, eV": {"r²SCAN": 0.48, "PBEsol": 0.46, "RPBE": 0.43, "optB86b-vdW": 0.45}, "r²SCAN binding energy of a pair 5.21 Å apart, partly with the quicker settings, eV": 0.3, "the path's highest hop that moves the guest": {"in which": "an atom of Au moves 2.35 Å and the guest moves 1.38 Å", "its top over the lowest pair, eV": {"r²SCAN": 1.23, "PBEsol": 1.2, "RPBE": 1.12, "optB86b-vdW": 1.14}}, "directions": "That barrier is for travel in all three dimensions.", "agreement": "r²SCAN, PBEsol, RPBE and optB86b-vdW put the migration barrier from 1.12 to 1.23 eV, a spread of 9% of r²SCAN's value."}, "rates": {"about": "Each is log₁₀ of a rate in s⁻¹, as ν exp(−E/kT) with that functional's energy. ν is 2.2 THz, the frequency in a sine-shaped well of the limiting hop's r²SCAN height, length and mass. That leaves out the entropy and the number of equivalent hops, which can add two or more decades, and an error of 0.1 eV is 0.75 decades at 400 °C.", "one pair's passages over the highest saddle": {"100 °C": {"r²SCAN": -4.3, "PBEsol": -3.8, "RPBE": -2.8, "optB86b-vdW": -3.1}, "400 °C": {"r²SCAN": 3.1, "PBEsol": 3.4, "RPBE": 3.9, "optB86b-vdW": 3.8}, "800 °C": {"r²SCAN": 6.5, "PBEsol": 6.7, "RPBE": 7.1, "optB86b-vdW": 7.0}}}, "the lowest form, in r²SCAN": {"form": "The guest lies off the sites, 0.85 Å from the nearest. Empty sites: Al (0.9 Å from the guest), Al (2.2 Å from the guest).", "guest's nearest atoms' distances, Å": {"Au": [2.7, 2.7, 3.12, 3.12], "Al": [3.21, 3.21, 3.21, 3.21]}, "guest's Bader charge, e": 1.39, "guest's Bader volume, Å³": 14.1, "guest's moment, μB": 0.0, "relaxation volume, Å³": 10.6, "atoms around the guest (x y z from it, Å)": "Au 1.85 -0.68 -1.85; Au -1.85 -0.68 1.85; Au 1.50 2.28 1.50; Au -1.50 2.28 -1.50; Al 0.07 0.88 -3.09; Al 3.09 0.88 -0.07; Al -0.07 0.88 3.09; Al -3.09 0.88 0.07"}, "the highest saddle, in r²SCAN": {"on a hop in which": "an atom of Au moves 2.35 Å and the guest moves 1.38 Å", "guest's nearest atoms' distances, Å": {"Au": [2.75, 2.8, 2.98, 2.98], "Al": [3.12, 3.12, 3.24, 3.24, 3.52]}, "guest's Bader charge, e": 1.38, "guest's Bader volume, Å³": 13.8, "guest's moment, μB": 0.0, "relaxation volume, Å³": 12.0, "atoms around the guest (x y z from it, Å)": "Au 1.21 -2.15 -1.22; Au -1.86 -0.94 1.86; Au 1.41 2.04 1.65; Au -1.65 2.04 -1.42; Al 3.05 0.62 0.20; Al -0.20 0.62 -3.05; Al -0.17 0.60 3.18; Al -3.18 0.60 0.17"}, "path": {"about": "Energies here are r²SCAN's with the quicker settings, over form A, which is the lowest with the final ones. These hops can be repeated without end, and each round advances the guest by 2.13 Å along [0 1 1] on average.", "forms": {"A": {"energy, eV": 0.0, "form": "The guest lies off the sites, 0.85 Å from the nearest. Empty sites: Al (0.9 Å from the guest), Al (2.2 Å from the guest)."}, "B": {"energy, eV": 0.72, "form": "The guest is on a site of Al, 0.05 Å from its centre. Empty site: Al (4.2 Å from the guest)."}, "C": {"energy, eV": 0.8, "form": "The guest lies off the sites, 0.92 Å from the nearest. Empty or shared sites: Al (0.9 Å from the guest), Au (1.8 Å from the guest), Al (2.2 Å from the guest). An atom of Au (2.9 Å from the guest) lies off the sites, 2.49 Å from an atom of Al."}}, "hops": [{"from": "A", "to": "B", "in which": "an atom of Al moves 3.01 Å", "top, eV": 1.21}, {"from": "B", "to": "A", "in which": "an atom of Al moves 3.01 Å", "top, eV": 1.21}, {"from": "A", "to": "C", "in which": "an atom of Au moves 2.29 Å", "top, eV": 1.18}, {"from": "C", "to": "A", "in which": "an atom of Au moves 2.35 Å and the guest moves 1.38 Å", "top, eV": 1.18}]}, "notes_on_the_results": {"doubts": ["In r²SCAN the guest and a vacancy on the Al sites still attract by 0.30 eV when 5.21 Å apart. If that comes from the cell's size, that site's solution, binding and activation energies are off by up to as much."]}, "run_times": ["r²SCAN relaxation of the perfect supercell, in our DFT code (96 atoms): 43 s on 16 vCPUs (AMD EPYC).", "r²SCAN single points at the full cutoff, on the fine mesh with a search for lower electronic states, and on the coarse mesh, in our DFT code, 6 runs (95 to 96 atoms): 23 to 40 s each on one H100.", "single points in PBEsol, RPBE, optB86b-vdW, in our DFT code, 4 runs (95 to 96 atoms): 11 to 22 s each on one H100.", "relaxations of a reference crystal or molecule in each functional, in our DFT code, 8 runs (1 to 4 atoms): 5 to 19 s each on 8 vCPUs (AMD EPYC, Intel Xeon, Intel Xeon 6975P-C).", "a search for forms and paths with the learned potential PET-MAD-S 1.6, which only proposes structures (95 atoms): 655 s on 8 vCPUs (AMD EPYC).", "a stretch of the search for the lowest path, which is many r²SCAN relaxations and elastic bands, in our DFT code (95 atoms): 70 s on one H100.", "a search for single sites' forms with the learned potential PET-MAD-S 1.6, which only proposes structures, 2 runs (95 to 96 atoms): 52 to 202 s each on 4 vCPUs (AMD EPYC, Intel Xeon).", "r²SCAN relaxations of one site, in our DFT code, 2 runs (95 to 96 atoms): 45 to 123 s each on 8 vCPUs (AMD EPYC, AMD EPYC 9755)."]}